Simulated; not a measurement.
{"material": "amorphous As₂₉Te₅₆Se₁₅", "nominal_atomic_percent": {"As": 29.0, "Se": 15.0, "Te": 56.0}, "how_its_cells_were_made": "A learned potential (a NEP) cooled 6 melts of about 100 atoms (starting temperature 1200 K) at 0.7 K/ps, under 0.3 GPa, and another, PET-MAD, annealed them. VASP, in r²SCAN+rVV10 without spin, then relaxed each glass's atoms and volume at 0 K. The melts were cooled under a load, which was chosen to bring six trial glasses near their measured densities. So fast a quench leaves more disorder than a real glass has, and the composition may really crystallise or unmix.", "cell": "Number 6 of 6. One cell's values scatter about the glass's.", "atoms_in_the_cell": {"As": 30, "Se": 15, "Te": 57}, "structure": {"method": "A learned potential's quench, last relaxed in r²SCAN+rVV10 by our DFT code.", "cubic_cell_side_angstrom": 15.064, "positions_angstrom": {"As": [[2.5, 6.39, 0.94], [13.53, 2.2, 7.01], [5.94, 7.52, 9.46], [1.28, 2.34, 9.14], [11.23, 0.0, 2.77], [0.55, 1.45, 11.37], [5.87, 7.49, 1.06], [6.52, 6.31, 12.68], [9.56, 13.25, 10.54], [7.97, 6.72, 10.69], [1.89, 14.29, 3.82], [4.51, 3.93, 4.79], [4.37, 2.1, 11.13], [3.18, 13.7, 11.36], [2.67, 0.84, 12.47], [8.4, 11.32, 2.35], [9.55, 6.2, 4.15], [1.67, 2.11, 5.2], [11.68, 13.67, 14.77], [8.85, 14.84, 5.17], [4.31, 7.8, 6.27], [11.26, 2.6, 9.92], [9.38, 11.95, 12.67], [12.76, 0.52, 13.56], [14.42, 13.27, 1.12], [14.96, 14.58, 14.1], [11.32, 14.24, 5.14], [9.95, 8.64, 4.32], [2.08, 8.25, 5.37], [3.24, 5.88, 7.43]], "Se": [[3.88, 8.07, 14.94], [13.3, 3.56, 9.0], [5.21, 5.27, 8.66], [2.68, 9.79, 3.63], [0.1, 0.59, 7.8], [4.85, 7.68, 11.61], [10.02, 4.3, 8.79], [2.65, 3.38, 3.4], [0.15, 0.9, 3.76], [9.38, 13.97, 13.98], [14.57, 5.19, 2.91], [7.87, 9.07, 3.19], [12.39, 7.32, 12.96], [8.82, 0.04, 2.78], [1.73, 13.21, 1.68]], "Te": [[5.78, 0.73, 5.2], [10.21, 10.52, 0.62], [7.7, 8.07, 14.27], [13.59, 5.41, 0.61], [10.95, 3.37, 1.23], [12.72, 11.96, 12.99], [11.34, 8.94, 11.14], [14.31, 10.86, 15.05], [6.39, 1.4, 14.23], [7.83, 6.1, 6.19], [14.26, 1.69, 0.29], [4.21, 0.11, 0.33], [10.94, 0.57, 8.25], [10.54, 11.74, 4.93], [8.23, 11.58, 6.51], [6.32, 0.38, 11.68], [0.49, 7.16, 14.51], [13.95, 11.21, 4.26], [11.72, 8.86, 2.3], [0.96, 12.46, 5.52], [9.09, 7.96, 7.69], [3.83, 10.68, 8.47], [9.31, 2.23, 6.11], [5.9, 4.8, 0.81], [11.81, 7.49, 8.84], [2.52, 9.99, 12.07], [10.05, 11.1, 9.1], [6.8, 1.92, 7.48], [12.95, 9.4, 6.94], [7.13, 10.51, 9.85], [11.93, 4.89, 12.5], [12.06, 14.12, 10.48], [4.4, 12.8, 6.82], [1.35, 9.71, 7.5], [5.29, 13.54, 2.29], [6.38, 2.79, 3.38], [2.9, 12.26, 13.58], [1.71, 7.08, 9.27], [3.4, 4.27, 14.72], [9.26, 4.51, 13.38], [12.82, 11.82, 8.48], [7.92, 4.13, 10.2], [0.13, 10.65, 10.83], [9.39, 5.82, 0.76], [5.84, 11.35, 4.94], [0.56, 3.87, 12.5], [13.55, 7.05, 4.42], [0.18, 4.04, 6.16], [3.6, 1.12, 8.83], [5.03, 6.42, 4.08], [11.8, 2.43, 3.7], [0.85, 13.26, 10.15], [6.27, 11.43, 0.73], [0.43, 9.42, 2.51], [2.59, 4.84, 10.89], [11.6, 5.56, 5.68], [6.77, 11.63, 12.37]]}}, "density": {"method": "The volume that VASP's r²SCAN+rVV10 gave after the learned potential's quench.", "known_error": "It was about 4% under the measured density in 32 chalcogenide glasses and films.", "g_per_cm3": 5.2}, "thermal_conductivity": {"method": "Calculated by the harmonic theory of Allen and Feldman, in r²SCAN+rVV10 without spin, by our plane-wave PAW DFT code. That relaxed the cell's atoms again at its volume, to 0.003 eV/Å, and found its force constants by perturbation theory, at 300 eV and Γ. They were interpolated to 4×4×4 wavevectors, with the long-ranged forces of the Born charges. A mode's diffusivity sums its couplings to the others by the heat flux, and we gave that sum's delta function a Gaussian's standard deviation of 0.29 meV, which is four spacings of the lower half of the modes. The modes have Bose–Einstein statistics, and the structure is frozen at every temperature. Anharmonicity, the long free paths of sound waves, any electrons' heat and a film's interfaces are left out.", "known_error": "It usually reads low, and it failed its check on changes. For about 35 chalcogenide glasses and films at room temperature, it gave a median of about 0.75 of the measured value, and 0.6 to 1.15 for eight in ten. Most bulk selenides read about 0.7, as did Ge₂Sb₂Te₅, the best-measured film, while one laboratory's films and two Te-rich glasses mostly read high. It followed the changes among bulk Ge–Ga–Se glasses, but among like tellurides it did worse than assuming none. Other temperatures are unchecked, and many such glasses soften or crystallise below 600 K.", "at_300_k_w_per_m_k": 0.124, "along_x_y_and_z_at_300_k_w_per_m_k": [0.121, 0.114, 0.138], "by_temperature_w_per_m_k": {"100 K": 0.118, "150 K": 0.122, "200 K": 0.123, "250 K": 0.124, "300 K": 0.124, "400 K": 0.125, "500 K": 0.125, "600 K": 0.125}}, "dielectric_response": {"method": "Perturbation theory in r²SCAN+rVV10 by our DFT code, on one shifted k-point, with the ions' part from the harmonic modes at Γ. One soft mode can dominate that part in a cell.", "known_error": "These weren't checked against measurements, and defect levels in a quenched cell's gap can inflate them. In 99 chalcogenide cells the electronic constant was a median 6% above that of a method in VASP, and the static one 9%. In this cell, the program warned that the k-points may be too few for this response.", "electronic_dielectric_constant": 14.1, "static_dielectric_constant": 22.6, "mean_born_charges_e": {"As": 0.93, "Se": -1.12, "Te": -0.19}}, "run_times": ["r²SCAN+rVV10 relaxation, perturbation theory with a field and Allen–Feldman sums in our DFT code (102 atoms): 3,773 s on 16 vCPUs (AMD EPYC)."]}